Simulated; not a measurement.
{"formula": "TbBrCl2", "space_group": "C2/m", "property": "band gap", "method": {"name": "HSE06, without phonons or spin–orbit coupling", "program": "our DFT code"}, "notes": ["HSE06's band edges were sought on its k-mesh, at points where the ground state's bands lie at or near their edges, and where its own levels pointed to a narrower gap. So a place that symmetry doesn't fix is usually taken from those bands, and is only rough.", "Real 4f levels can lie within the gap, and absorb light below it.", "Coordinates of k are in the reciprocal axes of the conventional cell.", "The remaining notes are on the crystal's structure and ground state.", "Tb is calculated as trivalent, with its 4f electrons held in the core, so their moment and levels are left out. Its PAW file is pslibrary's, regenerated with an added f projector that was set by agreement with VASP."], "caution": "The crystal's structure or ground state is in some doubt; see the notes after the results.", "structure": {"cell": {"a": 6.846, "b": 12.274, "c": 6.404, "beta": 109.62}, "sites": [["Tb", "4g", 0, 0.1672, 0], ["Br", "4i", 0.2328, 0, 0.2678], ["Cl", "8j", 0.2447, 0.1829, 0.7565]], "relaxed_in": "r²SCAN+rVV10", "starting_structure": "a calculated one, made by putting other elements into a structure from the Materials Project or the Crystallography Open Database and relaxing it with the learned potential PET-OMat"}, "values": {"band_gap_eV": 5.31, "gap_type": "indirect", "valence_top_at": "Γ", "conduction_bottom_at": "zone-boundary point k = (0, 1, 0)", "least_direct_gap_eV": 5.54, "least_direct_gap_at": "near k = (0.06, 1, 0.03)"}, "ground_state": {"method": "r²SCAN+rVV10", "program": "our DFT code", "energy_above_hull_meV_per_atom": 38, "band_gap_eV": 4.55, "magnetic_order_without_4f_moments": "none"}, "notes_on_the_results": {"notes": ["The remaining notes are on the crystal's structure and ground state.", "Another structure of this formula, one built by analogy with a form of PrBrCl₂, in space group Pm, lies 23 meV per atom below the crystal."], "on_the_method": {"known_error": "In our tests on ten ionic halides to which it gave 4 to 6 eV, HSE06 was 1.1 to 2.6 eV narrower than the measured band gap."}}, "run_times": {"this_property": ["Our DFT code, HSE06 single point with band energies (8 atoms, 3×3×3 k-mesh, bands at 8 k-points): 70 s on 16 vCPUs (Intel Xeon)."]}}